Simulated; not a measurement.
{"property": "adsorption energy", "adsorbate": "Ta(NMe2)5", "adsorbate_name": "pentakis(dimethylamido)tantalum", "adsorbate_formula": "C10H30N5Ta", "surface": "bare θ-TaN(0001), ending in Ta", "definition": "The energy of the slab with one adsorbate, less those of the relaxed clean slab and the free adsorbate, so that a negative one means binding. It has no zero-point, thermal or spin–orbit term.", "method": "Plane-wave PAW DFT, with a dipole correction and Gaussian smearing of 0.2 eV, extrapolated to none. r²SCAN+rVV10 relaxed the slabs at a cutoff of 570 eV with a shifted 2×2 mesh, and their energies are single points with a shifted 3×3 mesh. rev-vdW-DF2 and vdW-DF2 each relaxed the lowest structure and its references again, with no search of its own (so a looser form may be lower in it) and with the slab scaled to its own lattice, at 510 eV (570 for vdW-DF2). The free adsorbate is in a box, at Γ with 0.01 eV of smearing, relaxed from a conformer that the learned potential OrbMol chose. The DFT code's cutoffs are the middle of a smooth edge, and its single points have its search for lower electronic states. The slab's runs have no spin.", "slab": "The slab was cut from the bulk crystal, with 7 atomic layers, and Ta outermost on both sides. The lowest 3 are held at the bulk's places. Its cell has 48 Ta and 36 N, and one adsorbate on one side, which is 1.12 per nm².", "search": "The learned potential PET-MAD with D3 and another learned potential proposed poses from 240 starts and 48 further moves. DFT took a few steps in 10 trials, and went on to relax 5. The search was for the whole molecule, and didn't look for its reactions, whose products may lie much lower. Starts were put in contact, so a barrier may lie between the gas and a structure here.", "known_errors": "Against 5 measured energies of small molecules on RuO₂, IrO₂ and TiN, r²SCAN+rVV10 failed our check. It missed them by 0.47 eV on average (41% of their mean), mostly binding too strongly. The other methods' errors in the energies were 31% in rev-vdW-DF2, 17% in vdW-DF2 and 36% in RPBE. None of those adsorbates had Ta. Against the RPA on its own structures, on Cu, Ru, Mo and TiN, r²SCAN+rVV10 bound molecules more strongly by 0.42 eV on average (44%, in 38 cases), and atoms and radicals by 0.45 eV (12%, in 17). rev-vdW-DF2 did so by 21% and 13%. In 70 random cases, two searches that were at least as thorough as this one differed by over 0.05 eV in five (by up to 1.2 eV, or about 50%), and in a sixth only one of them found a minimum with the molecule whole. So a lower structure is missed in a few per cent or more. In 25 cases, 1.3 to 2 times the area moved the energy by 0.02 eV on average (1%), and 0.19 at most. On ten metallic faces two more held layers moved CO's and O's energies by 0.06 eV on average (2%), and by 0.13 at most.", "notes": ["θ-TaN has the structure of WC, and isn't the usual hexagonal phase, ε. Barrier films are mostly cubic or amorphous.", "The energies here count from a higher, metastable form."], "adsorption_energy_eV": {"r²SCAN+rVV10": -2.53, "rev-vdW-DF2": -1.99, "vdW-DF2": null}, "why_null": {"vdW-DF2": "It didn't keep this form in that functional. It is split into C8H24N4Ta (bonded to the surface's Ta) and C2H6N (bonded to the surface's Ta). Within the adsorbate 1 Ta–N bond opened."}, "agreement": "The 2 functionals agree on the sign. They span 0.54 eV, or 21% of r²SCAN+rVV10's value.", "lower_product_from_another_start": {"about": "So in r²SCAN+rVV10 the whole adsorbate is at best metastable. The barrier to this wasn't calculated and may be high, and other products may lie lower.", "binding": "It is split into C8H23N4Ta (bonded to the surface's Ta), C2H6N (bonded to the surface's Ta) and H (bonded to the surface's Ta). Within the adsorbate 1 Ta–N and 1 C–H bonds opened.", "energy_from_the_same_zero_eV": {"r²SCAN+rVV10": -5.02, "rev-vdW-DF2": -4.19, "vdW-DF2": -2.26}}, "log10_of_the_desorption_rate_per_s": {"about": "Only an estimate, which takes the binding energy for the barrier. Its prefactor of 1e16 per second is assumed, and could be off by two or three powers of ten. Each 0.1 eV of error in the energy is about another, and r²SCAN+rVV10 mostly binds too strongly, so the true rate is probably higher, and may lie outside the range. A reaction may come first.", "150 °C": {"r²SCAN+rVV10": -14, "range_over_the_functionals": [-14, -8]}, "300 °C": {"r²SCAN+rVV10": -6, "range_over_the_functionals": [-6, -1]}}, "in_r²SCAN+rVV10": {"geometry": {"about": "A bond here is a distance within 0.4 Å of the sum of two covalent radii, or 0.3 Å with H.", "binding": "3 of its N are each bonded to 1 Ta of the surface; 4 of its H are each bonded to 1 Ta of the surface; 1 of its C is bonded to 1 Ta of the surface; 1 of its C is bonded to 2 Ta of the surface.", "bonds_to_the_surface": {"adsorbate N (which had bonds to 2 C and 1 Ta) to surface Ta (which had 3 N among its neighbours)": {"ang": [2.27, 2.28, 2.32], "bond_index_ICOBI": [0.47, 0.47, 0.43]}, "adsorbate H (which had bonds to 1 C) to surface Ta (which had 3 N among its neighbours)": {"ang": [2.03, 2.05, 2.2, 2.28], "bond_index_ICOBI": [0.09, 0.1, 0.08, 0.05]}, "adsorbate C (which had bonds to 3 H and 1 N) to surface Ta (which had 3 N among its neighbours)": {"ang": [2.66, 2.84, 2.85], "bond_index_ICOBI": [0.14, 0.11, 0.11]}}, "height_of_its_lowest_N_over_the_outermost_Ta_ang": 2.26, "its_most_changed_bonds_free_and_adsorbed_ang": {"Ta–N": [[2.042, 2.405], [2.027, 2.196], [2.026, 2.144], [1.985, 2.07]], "C–H": [[1.101, 1.141], [1.088, 1.119], [1.091, 1.111], [1.102, 1.122]], "C–N": [[1.444, 1.471], [1.453, 1.48], [1.448, 1.474], [1.448, 1.472]]}, "largest_move_in_the_slab_but_for_H_ang": {"Ta": 0.13}, "shortest_distance_to_its_periodic_images_ang": 2.53}, "parts_of_the_energy_eV": {"straining_the_slab": 0.37, "straining_the_adsorbate": 3.95, "between_its_periodic_images_without_the_slab": -0.18, "joining_the_two_in_those_shapes": -6.67}, "rVV10's_term_within_the_whole_eV": -1.67, "bader_charges_e": {"net_on_the_adsorbate's_atoms": -1.12, "at_its_closest_bonds_before_and_after": {"adsorbate N (which had bonds to 2 C and 1 Ta)": [-1.21, -1.23], "adsorbate H (which had bonds to 1 C)": [0.0, -0.1], "adsorbate C (which had bonds to 3 H and 1 N)": [0.4, 0.23], "surface Ta (which had 3 N among its neighbours)": [0.79, 1.04]}}, "dipole_of_the_free_adsorbate_debye": 0.68, "work_function_clean_and_covered_eV": [5.23, 2.94], "d_band_centre_of_the_clean_site_from_the_fermi_level_eV": {"Ta": 1.42}, "other_relaxed_structures": [{"binding": "3 of its N are each bonded to 1 Ta of the surface; 4 of its H are each bonded to 1 Ta of the surface; 2 of its C are each bonded to 1 Ta of the surface; 1 of its C is bonded to 2 Ta of the surface.", "closest_bonds": ["adsorbate N (which had bonds to 2 C and 1 Ta) to surface Ta (which had 3 N among its neighbours), 2.27 Å", "adsorbate N (which had bonds to 2 C and 1 Ta) to surface Ta (which had 3 N among its neighbours), 2.31 Å"], "energy_from_the_same_zero_eV": -2.44}], "structure": {"about": "In Å, from the slab's nearest atom, with z along the outward normal.", "cell_ang": [[10.15, 0.0, 0.0], [-5.075, 8.79, 0.0], [0.0, 0.0, 33.0]], "adsorbate": ["Ta -3.63 -0.40 2.81", "C -6.78 -0.24 2.93", "N -5.57 0.40 2.38", "C -5.67 1.82 2.74", "H -7.66 0.36 2.67", "H -6.93 -1.23 2.49", "H -6.73 -0.36 4.02", "H -4.88 2.41 2.22", "H -5.51 2.00 3.81", "H -6.65 2.22 2.47", "C -4.21 -2.34 5.22", "N -4.55 -1.94 3.87", "C -5.46 -2.94 3.37", "H -5.08 -2.24 5.89", "H -3.39 -1.76 5.63", "H -3.93 -3.40 5.25", "H -5.75 -2.77 2.32", "H -6.40 -2.95 3.93", "H -5.04 -3.96 3.43", "C -0.74 1.44 2.33", "N -2.18 1.46 2.38", "C -2.47 2.69 3.15", "H -0.29 0.49 1.95", "H -0.27 1.45 3.34", "H -0.29 2.43 1.98", "H -2.20 3.58 2.55", "H -1.87 2.73 4.06", "H -3.51 2.76 3.43", "C -4.45 0.57 5.66", "N -3.38 0.38 4.71", "C -2.14 0.67 5.39", "H -5.40 0.21 5.28", "H -4.56 1.64 5.92", "H -4.26 0.04 6.61", "H -1.96 -0.07 6.20", "H -1.28 0.62 4.72", "H -2.14 1.66 5.87", "C -1.04 -1.81 3.14", "N -2.23 -2.02 2.30", "C -2.55 -3.43 2.51", "H -0.73 -0.77 3.17", "H -1.24 -2.14 4.17", "H -0.17 -2.38 2.76", "H -3.47 -3.73 1.95", "H -1.68 -4.05 2.20", "H -2.77 -3.68 3.55"], "nearest_atoms_of_the_slab": ["Ta 0.00 0.00 0.00", "Ta -0.06 2.93 0.00", "Ta -2.63 -4.43 0.04", "Ta -2.62 1.43 0.15", "Ta -2.57 -1.49 0.12", "Ta -5.15 2.97 0.02", "Ta -5.15 0.02 0.13", "Ta -5.19 -2.95 0.03", "Ta -7.71 -1.45 0.00", "Ta -2.61 4.40 0.01", "Ta -7.69 1.48 -0.03", "Ta -0.02 -2.93 0.00", "N -4.31 -4.40 -1.44", "N -1.77 0.00 -1.41", "N 0.78 1.46 -1.47", "N -1.77 2.93 -1.43", "N -4.30 1.45 -1.40", "N -1.75 -2.93 -1.43"]}}, "as_the_other_functionals_relaxed_it": {"rev-vdW-DF2": {"lattice_longer_by_percent": 0.3, "binding": "3 of its N are each bonded to 1 Ta of the surface; 4 of its H are each bonded to 1 Ta of the surface; 1 of its C is bonded to 1 Ta of the surface.", "bond_from_its_N_to_Ta_ang": 2.28}}, "orbital_levels_from_the_vacuum_eV": {"about": "An empty level within 1.2 eV of the vacuum is left out.", "r²SCAN+rVV10": {"free_adsorbate": {"highest_filled": -4.47}}}, "runs_below": "They are those on the slab with its adsorbate, and any that ran out of memory. The references' had like inputs, and are left out with their warnings. The first steps were stopped after six on purpose, which the DFT code can call a failure.", "run_times": ["run in the DFT code that needed more memory, 3 runs: 96 to 2,320 s each on 8 vCPUs (AMD EPYC, Intel Xeon).", "relaxations with a learned potential, and not DFT (130 atoms): 38 s on one shared H100.", "search for poses with the learned potential PET-MAD-S 1.6.0 and D3 (130 atoms): 1,948 s on 16 vCPUs (Intel Xeon).", "r²SCAN+rVV10 first steps from several poses in the DFT code, 3 runs (130 atoms): 1,531 to 3,798 s each on 8 vCPUs (AMD EPYC, Intel Xeon).", "r²SCAN+rVV10 relaxation, 5 runs (130 atoms): 645 to 4,346 s each on 8 vCPUs (AMD EPYC, Intel Xeon).", "r²SCAN+rVV10 single point (130 atoms): 536 s on 16 vCPUs (AMD EPYC).", "r²SCAN+rVV10 single point, 2 runs (130 atoms): 1,580 to 1,890 s each on 8 vCPUs (Intel Xeon).", "rev-vdW-DF2 relaxation, 2 runs (130 atoms): 906 to 1,948 s each on 8 vCPUs (Intel Xeon).", "rev-vdW-DF2 single point, 2 runs (130 atoms): 168 to 195 s each on 8 vCPUs (AMD EPYC).", "vdW-DF2 relaxation, 2 runs (130 atoms): 1,775 to 1,991 s each on 8 vCPUs (AMD EPYC, Intel Xeon).", "vdW-DF2 single point, 2 runs (130 atoms): 203 to 274 s each on 8 vCPUs (AMD EPYC, Intel Xeon)."]}